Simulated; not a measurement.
{"formula": "V2O3F3", "space_group": "P1", "property": "electric field gradients and quadrupole couplings", "method": {"name": "r²SCAN+U (U = 1 eV on V)", "program": "dft", "known_error": "In our tests on 74 crystals, none a known magnet or with a U, 83 quadrupole couplings lay typically 10% from the measured ones, but small ones can be far off, and in four salts with nearly degenerate d orbitals Fe's Mössbauer splittings were mostly 1.6 to 3 times too large."}, "notes": ["The gradients are for atoms at rest. Vzz is the tensor's principal value of largest size. A coupling is the size of eQVzz/h, for the isotope's tabulated quadrupole moment Q (Stone, IAEA, INDC(NDS)-0833, 2021). A site's number counts its element's sites in the structure's order.", "The gradients are those of the magnetic state, whose order, uneven filling of the orbitals or slight distortion can give a site a gradient or an asymmetry that the structure's symmetry forbids. Where it makes a site's atoms differ, the largest is given. An NQR line leaves out the hyperfine field of that order, which would split it.", "The remaining notes are on the crystal's structure and ground state.", "r²SCAN+U can choose the wrong magnetic order, or give one to a crystal that really has none.", "A U can give moments to a compound with one d electron that really has none, as it does the metal SrVO₃, and VO₂, whose ions really pair."], "caution": "Some of these results are doubtful; see the notes after them.", "values": {"sites": {"V1": {"Vzz_1e21_V_per_m2": -6.5, "asymmetry": 0.55, "Vzz_axis": "at 28° to its shortest bond (to O)", "isotope": "51V", "quadrupole_coupling_size_MHz": 8.18, "highest_NQR_line_MHz": 1.7}, "V2": {"Vzz_1e21_V_per_m2": -6.11, "asymmetry": 0.88, "Vzz_axis": "at 46° to its shortest bond (to O)", "isotope": "51V", "quadrupole_coupling_size_MHz": 7.68, "highest_NQR_line_MHz": 1.51}, "V3": {"Vzz_1e21_V_per_m2": 4.12, "asymmetry": 0.52, "Vzz_axis": "towards a neighbouring O", "isotope": "51V", "quadrupole_coupling_size_MHz": 5.18, "highest_NQR_line_MHz": 1.08}, "V4": {"Vzz_1e21_V_per_m2": -5.15, "asymmetry": 0.71, "Vzz_axis": "at 30° to its shortest bond (to O)", "isotope": "51V", "quadrupole_coupling_size_MHz": 6.47, "highest_NQR_line_MHz": 1.31}, "V5": {"Vzz_1e21_V_per_m2": -1.26, "asymmetry": 0.99, "isotope": "51V", "quadrupole_coupling_size_MHz": 1.58, "highest_NQR_line_MHz": 0.303}, "V6": {"Vzz_1e21_V_per_m2": -3.58, "asymmetry": 0.49, "Vzz_axis": "at 86° to its shortest bond (to O)", "isotope": "51V", "quadrupole_coupling_size_MHz": 4.5, "highest_NQR_line_MHz": 0.941}, "O1": {"Vzz_1e21_V_per_m2": -3.96, "asymmetry": 0.25, "isotope": "17O", "quadrupole_coupling_size_MHz": 2.45, "highest_NQR_line_MHz": 0.727}, "O2": {"Vzz_1e21_V_per_m2": -4.13, "asymmetry": 0.45, "isotope": "17O", "quadrupole_coupling_size_MHz": 2.56, "highest_NQR_line_MHz": 0.74}, "O3": {"Vzz_1e21_V_per_m2": -3.39, "asymmetry": 0.47, "isotope": "17O", "quadrupole_coupling_size_MHz": 2.1, "highest_NQR_line_MHz": 0.604}, "O4": {"Vzz_1e21_V_per_m2": 1.22, "asymmetry": 0.91, "isotope": "17O", "quadrupole_coupling_size_MHz": 0.757, "highest_NQR_line_MHz": 0.203}, "O5": {"Vzz_1e21_V_per_m2": -4.06, "asymmetry": 0.75, "isotope": "17O", "quadrupole_coupling_size_MHz": 2.51, "highest_NQR_line_MHz": 0.692}, "O6": {"Vzz_1e21_V_per_m2": 0.86, "asymmetry": 0.91, "isotope": "17O", "quadrupole_coupling_size_MHz": 0.532, "highest_NQR_line_MHz": 0.143}, "O7": {"Vzz_1e21_V_per_m2": -4.57, "asymmetry": 0.35, "isotope": "17O", "quadrupole_coupling_size_MHz": 2.83, "highest_NQR_line_MHz": 0.829}, "O8": {"Vzz_1e21_V_per_m2": -4.35, "asymmetry": 0.19, "isotope": "17O", "quadrupole_coupling_size_MHz": 2.69, "highest_NQR_line_MHz": 0.801}, "O9": {"Vzz_1e21_V_per_m2": 1.44, "asymmetry": 0.6, "isotope": "17O", "quadrupole_coupling_size_MHz": 0.891, "highest_NQR_line_MHz": 0.252}, "F1": {"Vzz_1e21_V_per_m2": 12.0, "asymmetry": 0.16}, "F2": {"Vzz_1e21_V_per_m2": 11.6, "asymmetry": 0.19}, "F3": {"Vzz_1e21_V_per_m2": 11.8, "asymmetry": 0.28}, "F4": {"Vzz_1e21_V_per_m2": 12.0, "asymmetry": 0.31}, "F5": {"Vzz_1e21_V_per_m2": 12.3, "asymmetry": 0.08}, "F6": {"Vzz_1e21_V_per_m2": 11.7, "asymmetry": 0.27}, "F7": {"Vzz_1e21_V_per_m2": 12.5, "asymmetry": 0.11}, "F8": {"Vzz_1e21_V_per_m2": 11.8, "asymmetry": 0.07}, "F9": {"Vzz_1e21_V_per_m2": 12.3, "asymmetry": 0.1}}}, "structure": {"cell": {"a": 5.133, "b": 5.17, "c": 12.953, "alpha": 90.33, "beta": 90.2, "gamma": 119.96}, "sites": [["V", "1a", 0, 0, 0], ["V", "1a", 0.0065, 0.8999, 0.4984], ["V", "1a", 0.2924, 0.5906, 0.6734], ["V", "1a", 0.3616, 0.6628, 0.1637], ["V", "1a", 0.6423, 0.2854, 0.8253], ["V", "1a", 0.6755, 0.2531, 0.3392], ["O", "1a", 0.2198, 0.8467, 0.5809], ["O", "1a", 0.2235, 0.2573, 0.0813], ["O", "1a", 0.4071, 0.9289, 0.2448], ["O", "1a", 0.4391, 0.3617, 0.7454], ["O", "1a", 0.6552, 0.8348, 0.0861], ["O", "1a", 0.7509, 0.0492, 0.413], ["O", "1a", 0.8913, 0.1746, 0.9214], ["O", "1a", 0.9014, 0.623, 0.4142], ["O", "1a", 1.0142, 0.514, 0.7522], ["F", "1a", 0.0748, 0.2716, 0.5773], ["F", "1a", 0.0837, 0.6829, 0.078], ["F", "1a", 0.3085, 0.0083, 0.9136], ["F", "1a", 0.3185, 0.1939, 0.4172], ["F", "1a", 0.5383, 0.5032, 0.2496], ["F", "1a", 0.5931, 0.9378, 0.748], ["F", "1a", 0.654, 0.7045, 0.577], ["F", "1a", 0.7375, 0.5958, 0.9213], ["F", "1a", 0.9799, 0.3628, 0.2393]], "relaxed_in": "r²SCAN+U (U = 1 eV on V)", "starting_structure": "a calculated one from the Materials Project"}, "ground_state": {"method": "r²SCAN+U", "program": "dft", "energy_above_hull_meV_per_atom": 13, "magnetic_order": "antiferromagnetic"}, "notes_on_the_results": {"notes": ["By Löwdin's projections, V1's d orbitals hold 3.13 electrons, and dxy + dx²−y² − (dxz + dyz)/2 − dz² is −0.26, with z along the axis of Vzz; V2's d orbitals hold 3.10 electrons, and dxy + dx²−y² − (dxz + dyz)/2 − dz² is −0.22, with z along the axis of Vzz; V4's d orbitals hold 3.08 electrons, and dxy + dx²−y² − (dxz + dyz)/2 − dz² is −0.22, with z along the axis of Vzz. These counts move charge from anions to cations, so they compare only between sites with like neighbours, and to about 0.03 electron. A positive imbalance makes Vzz more positive, but uneven p orbitals, which aren't counted, often outweigh it.", "Where the asymmetry is near 1, Vzz's sign and axis say little.", "The remaining notes are on the crystal's structure and ground state.", "Another structure of this formula, one built by analogy in space group P-1, is large and not calculated here, and lies about 7 meV per atom below the crystal by learned potentials' estimate. The estimate rests on a structure that a learned potential relaxed, and DFT didn't.", "The electrons with a U may settle in several states, and this is the lowest that a search found in this cell."]}, "run_times": {"this_property": ["r²SCAN+U single point with electric field gradients (48 atoms, 96 k-points, spin-polarised): 6.4 min on 16 vCPUs (AMD EPYC).", "r²SCAN+U single point (48 atoms, 96 k-points, spin-polarised): 8.7 min on 16 vCPUs (AMD EPYC).", "Together these used 4.0 vCPU-hours."]}}